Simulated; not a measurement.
{"formula": "AgInSnSe4", "space_group": "I-4", "property": "band gap", "method": {"name": "HSE06, without phonons or spin–orbit coupling, but for the values that name the coupling", "program": "dft", "known_error": "In our tests on 80 compounds of Cu or Ag, HSE06 missed the measured gap by 0.35 eV on average, and was usually too narrow."}, "notes": ["The change that spin–orbit coupling makes to the gap is from HSE06 made self-consistent with it."], "structure": {"cell": {"a": 5.866, "c": 11.311}, "sites": [["Ag", "2a", 0, 0, 0], ["In", "2c", 0, 0.5, 0.25], ["Sn", "2b", 0, 0, 0.5], ["Se", "8g", 0.218, 0.2672, 0.6374]], "relaxed_in": "r²SCAN+rVV10", "starting_structure": "a calculated one from the Materials Project"}, "values": {"band_gap_eV": 1.56, "gap_type": "direct", "valence_top_at": "Γ", "conduction_bottom_at": "Γ", "least_direct_gap_eV": 1.56, "band_gap_with_spin_orbit_eV": 1.44, "least_direct_gap_with_spin_orbit_eV": 1.44}, "measured": ["Measured on AgInSnSe4 (tetragonal): band gap 0.94 eV."], "ground_state": {"method": "r²SCAN+rVV10", "program": "dft", "energy_above_hull_meV_per_atom": 6, "band_gap_eV": 1.06, "band_gap_with_spin_orbit_eV": 0.97, "magnetic_order": "none"}, "run_times": {"this_property": ["HSE06 single point with band energies (7 atoms, 75 k-points, bands at 3 k-points): 23 s on 16 vCPUs (AMD EPYC).", "HSE06 single point (7 atoms, 16 k-points): 8 s on 16 vCPUs (AMD EPYC).", "HSE06+SOC single point (7 atoms, 16 k-points): 34 s on 16 vCPUs (AMD EPYC).", "Together these used 17 vCPU-minutes."]}}